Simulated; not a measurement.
{"formula": "NiP2O6", "space_group": "C2/c", "property": "orbital make-up of the electronic states", "method": {"name": "r²SCAN+U (U = 2.4 eV on Ni), with Löwdin's projections of the states", "program": "our DFT code", "known_error": "In our tests on eleven compounds of Cr to Ni, VASP's U, which acts on other orbitals than our DFT code's, gave the d states 1 to 9 points more of the valence edge, in one made the lowest empty state another band's, and moved the d states' centre up by up to 0.4 eV and the anion's p down by up to 0.6 in the five where those were compared, while another choice of orbitals often changes a share by 10 to 60% of itself."}, "notes": ["Our DFT code projects the states on free atoms' orbitals, made orthogonal by Löwdin's method, and our own script averages over energy, so counts and shares are approximate.", "A shell's centre is the mean energy of the middle 80% of its filled states, over all its element's atoms, and its marks are the means around their 10% and 90% points. Its count includes its share of the bonds, so a formally empty shell has one too.", "Energies are from the valence-band top, and states are counted down to −12 eV. A shell may have gaps between its marks, so its centre is a mean and needn't be a level. Weight in a distant band can pull a mark far out, and the centre too.", "The U lowers the filled states of the shell that it acts on and raises the empty ones, so these figures depend on its size.", "The shares of the highest filled and the lowest empty state are means over any states that are degenerate with them. Those within 0.3 eV can differ, since a flatter band nearby can outweigh that state.", "The rest of the states lies in shells that aren't named, such as most elements' outer s, or in no orbital, as between the atoms. Most metals' empty p shells aren't projected on, so their neighbours' counts and shares take in part of that weight.", "The remaining notes are on the crystal's structure and ground state.", "A crystal with this formula and space group has been made, but this one began from another, predicted structure, and needn't have the same arrangement of atoms.", "In our tests on oxides of divalent Mn or Ni, the gap in r²SCAN with a U was mostly too narrow, by up to 1.8 eV.", "r²SCAN+U can choose the wrong magnetic order, or give one to a crystal that really has none."], "caution": "Some of these results are doubtful; see the notes after them.", "structure": {"cell": {"a": 9.63, "b": 8.739, "c": 4.994, "beta": 108.16}, "sites": [["Ni", "4e", 0, 0.1038, 0.25], ["P", "8f", 0.2114, 0.4086, 0.239], ["O", "8f", 0.1246, 0.0752, 0.6619], ["O", "8f", 0.1476, 0.2533, 0.1919], ["O", "8f", 0.1466, 0.495, 0.4566]], "relaxed_in": "r²SCAN+U (U = 2.4 eV on Ni)", "starting_structure": "a calculated one from the Alexandria database"}, "values": {"filled_shells": {"Ni 3d": {"electrons_per_atom": 8.2, "centre_eV": -1.95, "lower_mark_eV": -4.9, "upper_mark_eV": -0.4}, "P 3p": {"electrons_per_atom": 1.1, "centre_eV": -6.27, "lower_mark_eV": -10.5, "upper_mark_eV": -2.0}, "O 2p": {"electrons_per_atom": 5.1, "centre_eV": -3.46, "lower_mark_eV": -7.8, "upper_mark_eV": -0.8}}, "shares_within_0.3_eV_of_the_valence_band_top_percent": {"O 2p": 63, "Ni 3d": 34, "P 3p": 1, "the rest": 2}, "shares_within_0.3_eV_of_the_conduction_band_bottom_percent": {"Ni 3d": 86, "O 2p": 7, "P 3p": 2, "the rest": 5}, "shares_of_the_highest_filled_state_percent": {"O 2p": 62, "Ni 3d": 37, "the rest": 2}, "shares_of_the_lowest_empty_state_percent": {"Ni 3d": 84, "O 2p": 6, "P 3p": 2, "the rest": 8}}, "ground_state": {"method": "r²SCAN+U", "program": "our DFT code", "energy_above_hull_meV_per_atom": 0, "magnetic_order": "antiferromagnetic"}, "notes_on_the_results": {"notes": ["What a shell has below the lowest energy that is counted, as in the 2s bands of N, O and F, is left out, so its count can be short. That limit may run through a band here, so the marks and centres of P 3p may depend on it."]}, "run_times": {"this_property": ["Our DFT code, r²SCAN+U single point with density of states (36 atoms, 45 k-points, 504-point k-mesh for the density of states, spin-polarised): 95 s on 16 vCPUs (AMD EPYC)."]}}